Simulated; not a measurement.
{"material": "amorphous Al₃₇Y₃₀Si₂₅La₈ oxide", "family": "silicate glasses and oxynitrides", "design": {"base": "Al", "second": "Y", "second_percent": 30, "third": "La", "third_percent": 8, "fourth": "Si", "fourth_percent": 25, "nitrogen": 0}, "nominal_atomic_percent": {"Al": 14.1, "La": 3.05, "O": 61.9, "Si": 9.52, "Y": 11.43}, "method": "One cell of this glass, which learned potentials quenched from the melt and DFT then relaxed. One cell's values scatter about the glass's. Springs kept the hot anions from pairing. So fast a quench leaves more disorder than a real glass has, and the composition may really crystallise or unmix. VASP then calculated the cells in r²SCAN+rVV10 at one k-point, without spin. A cell counts as relaxed if no force is over 0.15 eV/Å. A learned potential proposes how the ions follow a strain or a field, and directions in which it slides are pinned. That can leave one cell's modulus a fifth too high. The moduli are Voigt's averages, an upper bound. Neighbours are counted within 1.32 times the cation's usual distance to its three nearest anions, and their means are over the cations. The mean bond length averages each kind of bond's median. The formation energy is from the elements' crystals and molecules, whose runs had their own cutoff and k-meshes, with no correction. The electrons' responses are plain r²SCAN's. The spectrum is of independent electrons on a finer mesh, with the empty bands raised by HSE06's shift. Tauc's line is fitted where α is 30,000 to 200,000 per cm, and no gap is given where it ends well below the cells' lowest transitions. The index is at 633 nm, from ε∞ in a finite field, with that spectrum's dispersion.", "check_against_measurements": {"summary": "Against measurements on dense films and bulk glasses of oxides and oxynitrides, this method's mean error, and its root-mean-square error in a change, were: density 1% low and 5% (45 cases); Young's modulus 18% low and 21% (29 cases); index 1% high and 3% (34 cases); dielectric constant κ 3% low and 37% (76 cases); Tauc gap 13% low and 23% (31 cases, and 1 with no value). Over amorphous materials of all sorts, they were 1% high and 2% for 50 bond lengths, and 1% high and 13% for 53 coordination numbers. No formation energy or thermal conductivity was compared.", "properties": {"density": {"bar": "met", "least_change_taken_as_resolved": "12%"}, "Young's modulus": {"bar": "missed, with an error in a change of 21% (23% among films), against a bar of 11% and 64% for predicting no change", "least_change_taken_as_resolved": "26%"}, "refractive index": {"bar": "missed, with an error in a change of 4.1% among films, against a bar of 3.5% and 19% for predicting no change", "least_change_taken_as_resolved": "7%"}, "dielectric constant κ": {"bar": "missed, with an error in a change of 37% (45% among films), against a bar of 15% and 90% for predicting no change", "least_change_taken_as_resolved": "57%"}, "Tauc gap": {"bar": "missed, with an error in a change of 23%, against a bar of 9% and 39% for predicting no change", "least_change_taken_as_resolved": "26%"}, "mean bond length": {"bar": "missed, with an error in a change of 2.7% among films, against a bar of 2% and 22% for predicting no change", "least_change_taken_as_resolved": "4%"}, "mean coordination number": {"bar": "missed, with an error in a change of 13% (15% among films), against a bar of 10% and 69% for predicting no change", "least_change_taken_as_resolved": "17%"}}}, "atoms_in_the_cell": {"Al": 14, "La": 3, "O": 62, "Si": 10, "Y": 11}, "density_g_per_cm3": 3.979, "youngs_modulus_gpa": 97.958, "mean_coordination": 5.105, "mean_bond_length_angstrom": 2.031, "formation_energy_ev_per_atom": -3.375, "static_dielectric_constant": 11.176, "refractive_index": 1.768, "tauc_gap_ev": 6.172, "bulk_modulus_gpa": 79.631, "shear_modulus_gpa": 37.822, "electronic_dielectric_constant": 3.072, "hse06_gap_between_levels_at_gamma_ev": 5.23, "failures": [], "structure_from_the_learned_potential": {"cubic_cell_side_angstrom": 10.861, "positions_angstrom": {"Al": [[3.501, 4.683, 0.655], [2.868, 8.015, 3.954], [10.783, 1.747, 7.789], [3.057, 7.991, 1.288], [9.729, 2.55, 10.672], [9.43, 4.267, 8.523], [10.359, 1.585, 2.83], [5.945, 2.885, 10.68], [4.896, 3.44, 5.849], [10.684, 3.478, 5.445], [5.857, 8.425, 2.003], [3.101, 5.947, 5.677], [1.687, 4.902, 3.433], [8.398, 5.393, 6.312]], "La": [[8.775, 0.174, 5.467], [5.784, 8.524, 6.399], [8.997, 4.892, 2.703]], "O": [[3.643, 5.018, 9.626], [9.359, 0.658, 10.732], [8.107, 9.042, 7.563], [6.414, 7.402, 8.579], [4.241, 7.782, 2.789], [4.424, 3.07, 0.574], [5.062, 1.773, 3.288], [2.579, 5.355, 7.209], [3.109, 4.353, 2.474], [1.96, 3.547, 0.196], [9.247, 6.492, 0.864], [9.41, 5.931, 7.681], [1.355, 3.888, 4.776], [3.935, 7.518, 5.537], [9.367, 0.76, 7.638], [10.316, 4.27, 10.082], [2.733, 1.018, 10.448], [10.197, 8.964, 1.045], [1.098, 9.447, 8.528], [8.741, 8.245, 9.824], [7.533, 4.272, 7.415], [5.967, 10.106, 2.61], [4.765, 10.564, 4.96], [3.477, 8.119, 8.865], [10.513, 9.201, 5.925], [2.0, 9.353, 4.631], [4.913, 4.228, 7.524], [9.37, 4.673, 5.07], [2.64, 2.95, 8.501], [9.29, 7.329, 3.706], [6.733, 1.429, 0.319], [1.055, 1.208, 6.649], [0.476, 1.854, 9.575], [7.445, 9.061, 4.758], [10.383, 3.39, 7.251], [6.433, 3.071, 5.171], [5.951, 2.331, 8.844], [4.098, 10.458, 7.481], [3.49, 10.851, 2.479], [1.762, 8.215, 2.436], [0.358, 5.098, 2.337], [0.831, 7.118, 9.335], [7.541, 8.696, 1.185], [9.749, 10.759, 3.07], [6.478, 9.843, 9.507], [4.171, 1.936, 6.213], [10.128, 2.121, 4.472], [0.944, 1.216, 1.867], [7.59, 1.373, 3.49], [2.095, 6.398, 4.304], [8.562, 2.864, 9.345], [6.716, 7.132, 3.078], [2.234, 9.082, 10.801], [6.501, 0.381, 6.777], [7.386, 6.606, 5.526], [6.683, 3.879, 2.743], [4.756, 8.506, 0.499], [6.341, 4.537, 9.856], [9.526, 2.666, 1.611], [5.064, 5.626, 1.033], [2.684, 6.399, 0.576], [4.235, 4.779, 5.016]], "Si": [[2.025, 2.401, 9.902], [4.934, 0.559, 6.425], [3.324, 4.388, 8.215], [1.931, 8.287, 9.359], [8.939, 8.046, 0.626], [7.402, 8.621, 8.952], [7.808, 7.585, 4.237], [4.81, 0.111, 3.351], [6.335, 3.853, 8.397], [6.524, 2.542, 3.648]], "Y": [[5.126, 5.501, 3.102], [7.92, 0.166, 1.632], [1.821, 10.205, 6.527], [4.992, 6.64, 10.044], [0.048, 8.893, 3.562], [7.682, 0.878, 8.965], [2.998, 2.052, 1.927], [0.535, 5.768, 0.27], [10.131, 8.068, 7.755], [4.218, 10.144, 9.836], [0.53, 10.677, 0.239]]}}, "structure_relaxed_by_dft": {"cubic_cell_side_angstrom": 10.832, "positions_angstrom": {"Al": [[3.49, 4.69, 0.657], [2.848, 8.012, 3.944], [10.768, 1.731, 7.774], [3.058, 7.977, 1.284], [9.691, 2.534, 10.641], [9.38, 4.253, 8.49], [10.311, 1.567, 2.823], [5.901, 2.845, 10.663], [4.893, 3.471, 5.844], [10.654, 3.449, 5.434], [5.844, 8.398, 2.005], [3.066, 5.956, 5.677], [1.667, 4.912, 3.429], [8.366, 5.364, 6.275]], "La": [[8.748, 0.144, 5.466], [5.733, 8.503, 6.411], [8.958, 4.879, 2.669]], "O": [[3.656, 5.01, 9.617], [9.325, 0.643, 10.698], [8.103, 9.003, 7.502], [6.443, 7.311, 8.521], [4.229, 7.763, 2.8], [4.395, 3.071, 0.597], [5.038, 1.78, 3.31], [2.569, 5.359, 7.212], [3.097, 4.377, 2.478], [1.945, 3.568, 0.19], [9.191, 6.457, 0.843], [9.393, 5.915, 7.632], [1.349, 3.874, 4.757], [3.872, 7.545, 5.548], [9.364, 0.729, 7.629], [10.263, 4.254, 10.052], [2.727, 1.025, 10.427], [10.194, 8.911, 1.027], [1.117, 9.444, 8.511], [8.741, 8.217, 9.778], [7.536, 4.257, 7.419], [5.949, 10.076, 2.62], [4.745, 10.548, 4.961], [3.505, 8.102, 8.827], [10.511, 9.172, 5.887], [2.005, 9.382, 4.586], [4.922, 4.245, 7.521], [9.335, 4.633, 5.034], [2.642, 2.953, 8.482], [9.251, 7.303, 3.707], [6.642, 1.35, 0.301], [1.101, 1.22, 6.654], [0.469, 1.855, 9.554], [7.394, 9.026, 4.759], [10.348, 3.366, 7.232], [6.431, 3.122, 5.159], [5.91, 2.306, 8.823], [4.109, 10.446, 7.48], [3.469, 0.002, 2.466], [1.754, 8.177, 2.42], [0.353, 5.088, 2.315], [0.86, 7.091, 9.275], [7.518, 8.672, 1.167], [9.709, 10.708, 3.041], [6.449, 9.759, 9.43], [4.181, 1.964, 6.216], [10.111, 2.076, 4.477], [0.919, 1.228, 1.846], [7.567, 1.362, 3.499], [2.043, 6.409, 4.319], [8.518, 2.833, 9.313], [6.701, 7.103, 3.048], [2.248, 9.056, 10.77], [6.508, 0.405, 6.754], [7.326, 6.559, 5.501], [6.669, 3.853, 2.707], [4.746, 8.5, 0.514], [6.344, 4.495, 9.869], [9.456, 2.639, 1.608], [5.052, 5.642, 1.031], [2.679, 6.396, 0.561], [4.215, 4.807, 5.019]], "Si": [[2.018, 2.406, 9.88], [4.934, 0.58, 6.42], [3.334, 4.388, 8.204], [1.956, 8.27, 9.325], [8.916, 8.019, 0.61], [7.407, 8.555, 8.888], [7.763, 7.552, 4.234], [4.789, 0.116, 3.348], [6.338, 3.827, 8.4], [6.506, 2.54, 3.648]], "Y": [[5.118, 5.479, 3.093], [7.883, 0.159, 1.631], [1.853, 10.186, 6.499], [4.994, 6.651, 10.012], [0.048, 8.859, 3.544], [7.66, 0.839, 8.938], [2.958, 2.067, 1.95], [0.537, 5.757, 0.248], [10.136, 8.038, 7.705], [4.241, 10.155, 9.834], [0.537, 10.637, 0.215]]}}, "run_times": ["melt and quench on the learned potential PET-MAD-S 1.6 (with VASP's single points, to correct its pressure), 6 runs (97 to 100 atoms): 2,861 to 6,155 s each on 4 vCPUs (AMD EPYC, Intel Xeon).", "r²SCAN+rVV10 relaxation in VASP, 6 runs (97 to 100 atoms): 342 to 721 s each on 16 vCPUs (AMD EPYC, Intel Xeon).", "r²SCAN response to a field in VASP, 4 runs (97 to 100 atoms): 1,101 to 2,806 s each on 16 vCPUs (AMD EPYC, Intel Xeon).", "r²SCAN+rVV10 force constants in VASP, 4 runs (97 to 100 atoms): 496 to 695 s each on 16 vCPUs (AMD EPYC, Intel Xeon).", "r²SCAN+rVV10 elastic constants in VASP, 6 runs (97 to 100 atoms): 894 to 1,415 s each on 16 vCPUs (AMD EPYC, Intel Xeon).", "HSE06 levels in VASP, 4 runs (97 to 100 atoms): 141 to 307 s each on 16 vCPUs (AMD EPYC).", "r²SCAN optical spectrum in VASP, 4 runs (97 to 100 atoms): 783 to 1,057 s each on 16 vCPUs (AMD EPYC)."]}